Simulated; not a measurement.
{"formula": "Ca2SeI2", "space_group": "R-3m", "property": "relaxed structure and formation energy", "method": {"name": "r²SCAN+rVV10", "program": "our DFT code", "known_error": "On layered crystals in our tests, it missed measured formation enthalpies by 0.08 eV per atom and volumes by 1.9% on average. Its competing phases and elements may have used any of our builds. Put on one zero, their energies agreed within 0.13 meV per atom in nine of ten, but about one magnetic run in fifty ended in another state."}, "notes": ["A learned potential took the relaxation's first steps, and DFT finished it. No distortion of lower symmetry was looked for, except any that an order of spins or orbitals brings, so the crystal may be unstable against one.", "The values with spin–orbit coupling rest on a further run, with no atom moved. All the others leave it out. In our tests on six compounds, our DFT code and VASP differed by 0.01 eV per atom on average in the coupling's effect on the formation energy.", "The hull is built from a list of measured and predicted phases of these elements, in the same method. Most of those were relaxed by a learned potential and then loosely by DFT, which in a few left the potential's cell as it was.", "The formation energy is relative to fcc Ca, trigonal Se and solid I₂.", "Our list of phases has no other structure of this formula, so none was compared.", "The gap in r²SCAN+rVV10 is typically 20 to 30% too narrow, by our tests.", "With spin–orbit coupling a gap in r²SCAN+rVV10 is usually too narrow, so it needn't be nearer the real one than the gap without."], "structure": {"cell": {"a": 4.313, "c": 31.436}, "sites": [["Ca", "6c", 0, 0, 0.3864], ["Se", "3a", 0, 0, 0], ["I", "6c", 0, 0, 0.2217]], "relaxed_in": "r²SCAN+rVV10", "before_relaxation": {"source": "a calculated one, made by putting other elements into a structure from the Materials Project or the Crystallography Open Database and relaxing it with the learned potential PET-OMat", "space_group": "R-3m", "cell": {"a": 4.365, "c": 32.427}, "sites": [["Ca", "6c", 0, 0, 0.3852], ["Se", "3a", 0, 0, 0], ["I", "6c", 0, 0, 0.2247]]}}, "values": {"formation_energy_eV_per_atom": -2.03, "energy_above_hull_meV_per_atom": 14, "cohesive_energy_eV_per_atom": 4.04, "band_gap_eV": 3.17, "gap_is_direct": false, "least_direct_gap_eV": 3.93, "density_g_per_cm3": 4.06, "volume_Å3_per_atom": 33.76, "magnetic_order": "none", "formation_energy_with_spin_orbit_eV_per_atom": -2.018, "band_gap_with_spin_orbit_eV": 2.91, "least_direct_gap_with_spin_orbit_eV": 3.65, "dimensions_of_bonding": 2, "is_polar": false, "nearest_neighbours_Å": {"Ca–Se": 3.0, "Ca–I": 3.1}, "neighbours": {"Ca": "3 Se at 3.00 Å and 3 I at 3.10 Å [CaSe₃I₃ octahedron]", "Se": "6 Ca at 3.00 Å", "I": "3 Ca at 3.10 Å"}, "lowest_mixture_of_other_formulas": [{"formula": "CaI2", "space_group": "P-3m1", "share_of_atoms": 0.6, "formation_energy_eV_per_atom": -1.849, "structure_is_from": "the Materials Project"}, {"formula": "CaSe", "space_group": "Fm-3m", "share_of_atoms": 0.4, "formation_energy_eV_per_atom": -2.337, "structure_is_from": "the Materials Project"}], "energy_above_that_mixture_meV_per_atom": 14}, "notes_on_the_results": {"notes": ["Through its 3 Se and 3 I, Ca shares edges with 9 Ca, and corners with 3 Ca (Ca–Se–Ca 180°).", "The strongest bonds, judged by their lengths, form layers, and the shortest contact between those is I–I at 4.26 Å.", "No moments survive from a start with parallel spins.", "The band gap is indirect, from Γ to the zone-boundary point k = (0.5, 0, 0.5). The least direct gap lies at the zone-boundary point k = (0.5, 0, 0.5). Here k is in the reciprocal axes of the conventional cell."]}, "run_times": {"relaxation_and_ground_state": ["Our DFT code, r²SCAN+rVV10 single point, 2 runs (5 atoms): 5 s (64 k-points, spin-polarised) and 5 s (49 k-points) on 4 vCPUs.", "Our DFT code, r²SCAN+rVV10 relaxation, 2 runs (5 atoms): 9 s (64 k-points, 6 steps) and 24 s (338 k-points, 3 steps) on 4 vCPUs (Intel Xeon).", "Our DFT code, r²SCAN+rVV10 single point with band energies, 2 runs (5 atoms, 64 k-points): 7 s (bands at 32 k-points) and 9 s (bands at 49 k-points) on 4 vCPUs (Intel Xeon).", "Our DFT code, r²SCAN+rVV10+SOC single point with band energies (5 atoms, 49 k-points, bands at 9 k-points): 11 s on 4 vCPUs (Intel Xeon).", "Our DFT code, r²SCAN+rVV10+SOC single point with band energies (5 atoms, 49 k-points, with a search for the band edges over many further k-points): 9 s on 16 vCPUs (Intel Xeon).", "Together these used 7.1 vCPU-minutes."]}}